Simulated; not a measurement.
{"formula": "La2Au4Zn3Ga", "space_group": "P-4m2", "property": "plasma frequency and Fermi velocity", "method": {"name": "r²SCAN", "program": "The DFT code and BoltzTraP2 26.3.1", "known_error": "In our tests on 28 metals, its plasma frequencies missed the measured ones by 13% in the median and were mostly too high, most of all in the magnets Fe and FeSn, at 1.7 and 2.6 times the measured."}, "notes": ["BoltzTraP2 interpolated the bands from 605 irreducible k-points. The sums over the Fermi surface are at 300 K, without spin–orbit coupling. The plasma frequency is Drude's, unscreened. All electrons are taken to have one mean free path λ, which isn't calculated. Correlations that make electrons heavier are left out."], "values": {"plasma_frequency_eV": 4.14, "rms_fermi_velocity_1e5_m_per_s": 4.77, "resistivity_times_mean_free_path_1e-16_ohm_m2": 14.9, "lowest_plasma_frequency_eV": 3.23, "highest_plasma_frequency_eV": 4.53, "resistivity_times_mean_free_path_along_best_axis_1e-16_ohm_m2": 12.0, "resistivity_times_mean_free_path_along_worst_axis_1e-16_ohm_m2": 28.3}, "structure": {"cell": {"a": 4.532, "c": 10.084}, "sites": [["La", "2g", 0, 0.5, 0.2508], ["Au", "1a", 0, 0, 0], ["Au", "1b", 0.5, 0.5, 0], ["Au", "2g", 0, 0.5, 0.6267], ["Zn", "1c", 0.5, 0.5, 0.5], ["Zn", "2g", 0, 0.5, 0.8756], ["Ga", "1d", 0, 0, 0.5]], "relaxed_in": "r²SCAN", "starting_structure": "a calculated one from the Alexandria database"}, "ground_state": {"method": "r²SCAN", "program": "dft", "energy_above_hull_meV_per_atom": 11, "magnetic_order": "none"}, "notes_on_the_results": {"notes": ["The plasma frequency is 4.53 eV in the ab plane and 3.23 along c, with a root mean square of 4.14. On their own k-mesh, these sums have 0.60 states per eV and atom at the Fermi level.", "The resistivity times λ is 12.0 × 10⁻¹⁶ Ω m² in the ab plane and 28.3 along c, with a harmonic mean of 14.9."]}, "run_times": {"this_property": ["r²SCAN single point with band energies (10 atoms, 216 k-points, bands at 50 k-points): 21 s on 4 vCPUs (AMD EPYC).", "r²SCAN single point with band energies, 6 runs (10 atoms, 216 k-points): from 13 s (bands at 105 k-points) to 39 s (bands at 320 k-points) on 16 vCPUs (AMD EPYC), summing to 2.8 min.", "BoltzTraP2, band interpolation and Boltzmann transport, 4 runs (10 atoms, 8 bands): from 5 s (50 irreducible k-points) to 10 s (605 irreducible k-points) on 4 vCPUs (AMD EPYC), summing to 27 s.", "Together these used 48 vCPU-minutes."]}}